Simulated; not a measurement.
{"formula": "Rb3UPu2S6", "space_group": "C2/m", "property": "orbital make-up of the electronic states", "method": {"name": "r²SCAN+rVV10, with Löwdin's projections of the states", "program": "our DFT code", "known_error": "In our tests on 61 crystals, our DFT code and VASP agreed within 0.05 eV on a centre and 1 point on a share nine times in ten, but another choice of orbitals often changes a share by 10 to 60% of itself, and typically moves a centre by 0.1 eV, or by 0.3 for an early metal's d and 0.7 for a metal's p."}, "notes": ["Our DFT code projects the states on free atoms' orbitals, made orthogonal by Löwdin's method, and our own script averages over energy, so counts and shares are approximate.", "A shell's centre is the mean energy of the middle 80% of its filled states, over all its element's atoms, and its marks are the means around their 10% and 90% points. Its count includes its share of the bonds, so a formally empty shell has one too.", "Energies are from the valence-band top, and states are counted down to −12 eV, or −17 for Rb 4p, U 6d, Pu 6d and S 3p. A shell may have gaps between its marks, so its centre is a mean and needn't be a level. Weight in a distant band can pull a mark far out, and the centre too.", "In reality the 5f states of U and Pu are much changed by spin–orbit coupling and by correlation, which are left out, so their figures are only a rough guide.", "The shares of the highest filled and the lowest empty state are means over any states that are degenerate with them. Those within 0.3 eV can differ, since a flatter band nearby can outweigh that state.", "The rest of the states lies in shells that aren't named, such as most elements' outer s, or in no orbital, as between the atoms. Most metals' empty p shells aren't projected on, so their neighbours' counts and shares take in part of that weight.", "The d shells of U and Pu are wide enough to take in part of the neighbours' states, so their weight in the filled states can be too high.", "These states are calculated without spin–orbit coupling, which would split Rb 4p.", "The remaining notes are on the crystal's structure and ground state.", "A partly filled 5f shell has several states in r²SCAN, and a calculation can end in one that is up to 0.1 eV per atom above the lowest, with another gap and another ranking of the magnetic orders.", "The ground state's moments on uranium and plutonium are the spins alone, without the orbital moments that spin–orbit coupling brings. The real moments on uranium and plutonium, and their order, may be quite different, or they may vanish.", "r²SCAN puts the filled 5f levels of uranium and plutonium too high and the empty ones too low, so the real gap may be much wider than r²SCAN's.", "r²SCAN+rVV10 can choose the wrong magnetic order, or give one to a crystal that really has none."], "caution": "The crystal's structure or ground state is in some doubt; see the notes after the results.", "structure": {"cell": {"a": 7.209, "b": 12.461, "c": 7.969, "beta": 107.7}, "sites": [["Rb", "2a", 0, 0, 0], ["Rb", "4g", 0, 0.3327, 0], ["U", "2d", 0, 0.5, 0.5], ["Pu", "4h", 0, 0.1665, 0.5], ["S", "4i", 0.2339, 0, 0.6958], ["S", "8j", 0.2302, 0.3351, 0.6965]], "relaxed_in": "r²SCAN+rVV10", "starting_structure": "a calculated one from the Alexandria database"}, "values": {"filled_shells": {"Rb 4p": {"electrons_per_atom": 6.0, "centre_eV": -12.19, "lower_mark_eV": -12.8, "upper_mark_eV": -11.9}, "U 6d": {"electrons_per_atom": 2.1, "centre_eV": null, "lower_mark_eV": null, "upper_mark_eV": -3.0}, "U 5f": {"electrons_per_atom": 3.0, "centre_eV": -0.59, "lower_mark_eV": -3.0, "upper_mark_eV": -0.1}, "Pu 6d": {"electrons_per_atom": 1.9, "centre_eV": null, "lower_mark_eV": null, "upper_mark_eV": -2.8}, "Pu 5f": {"electrons_per_atom": 5.4, "centre_eV": -1.08, "lower_mark_eV": -2.5, "upper_mark_eV": -0.5}, "S 3p": {"electrons_per_atom": 4.7, "centre_eV": -3.5, "lower_mark_eV": -4.5, "upper_mark_eV": -2.8}}, "shares_within_0.3_eV_of_the_valence_band_top_percent": {"U 5f": 68, "Pu 5f": 19, "S 3p": 6, "Pu 6d": 5, "the rest": 2}, "shares_within_0.3_eV_of_the_conduction_band_bottom_percent": {"Pu 5f": 82, "U 5f": 5, "Pu 6d": 4, "S 3p": 4, "U 6d": 3, "the rest": 3}, "shares_of_the_highest_filled_state_percent": {"U 5f": 69, "Pu 5f": 16, "S 3p": 8, "Pu 6d": 5, "the rest": 2}, "shares_of_the_lowest_empty_state_percent": {"Pu 5f": 94, "U 6d": 3, "Pu 6d": 2, "the rest": 1}, "other_spins_edge_below_the_valence_band_top_eV": 2.5, "other_spins_edge_above_the_conduction_band_bottom_eV": 0.73, "top_and_bottom_have_opposite_spins": false}, "ground_state": {"method": "r²SCAN+rVV10", "program": "our DFT code", "energy_above_hull_meV_per_atom": 0, "magnetic_order": "ferromagnetic", "kind_of_order_is_decided_in_this_method": false}, "notes_on_the_results": {"notes": ["Part of U 6d lies far down, among the s bands, which pull its lower mark down to −13.3 eV, and can pull its centre too, which comes out at −5.21 eV, so neither is given as a value.", "Part of Pu 6d lies far down, among the s bands, which pull its lower mark down to −13.4 eV, and can pull its centre too, which comes out at −5.50 eV, so neither is given as a value.", "The highest energy at which Rb 4p holds most of the states is −11.65 eV, and the next band begins 6.40 eV above that.", "The remaining notes are on the crystal's structure and ground state.", "The magnetic order is undecided, since the states that were compared may fill their orbitals differently."]}, "run_times": {"this_property": ["Our DFT code, r²SCAN+rVV10 single point with density of states (12 atoms, 100 k-points, 648-point k-mesh for the density of states, spin-polarised): 3.6 min on 16 vCPUs (AMD EPYC)."]}}